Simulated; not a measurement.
{"film": "Rh", "face": "Rh(211)", "precursor": "Rh(acac)3", "co_reactants": ["SiH4"], "abbreviations": {"Hacac": "acetylacetone (enol), C5H8O2", "acac": "acetylacetonate, C5H7O2"}, "about": "A calculated cycle of thermal atomic layer deposition (ALD), in growth on one face of the film itself, so it says nothing of nucleation on another material. Its values are calculated, and use a measurement only where they say so. The precursor and the process may never have been tried, and volatility wasn't calculated. * marks an adsorbed species, (g) a gas and (s) a solid. Formulas show which atoms are joined, and no multiple bonds.", "caveat": "In rev-vdW-DF2's tests of this slab with Cl, CO and an adatom, a finer k-mesh than the energies' moved an energy of adsorption by up to 0.02 eV (1.3%), a wider cell (where the site was the same) by 0.006 eV (0.4%), and more held layers by 0.03 eV (1.7%), where the percentages are of those energies' mean size. The clean slab has no moment in rev-vdW-DF2, but r²SCAN+rVV10 has a magnetic state that is 2 meV an atom lower, which isn't used.", "series": ["Thermal ALD on Rh(211) with SiH4, in which the metal's precursor changes", "Thermal ALD on Rh(211) from Rh(acac)3, in which the co-reactant changes", "Thermal ALD from Rh(acac)3 and SiH4, in which the film or its face changes"], "conditions": "Rh(acac)3 at 10 Pa for 2 s, then SiH4 at 100 Pa for 10 s, each followed by 5 s in vacuum.", "method": {"slab": "The slab was cut from the crystal at rev-vdW-DF2's lattice (a = 3.811 Å), and is 8.4 Å thick, with its lowest 50% of atoms held. It has (111) terraces three atoms wide, between (100) steps.", "dft": "Plane-wave PAW DFT in our DFT code. Each adsorbed fragment and each step was calculated alone on a slab about 11 to 14 Å wide. Learned potentials proposed poses and paths, and rev-vdW-DF2 gave the structures and the adsorbates' harmonic vibrations. r²SCAN+rVV10, optB88-vdW and RPBE are single points on those. optB88-vdW is close kin to rev-vdW-DF2, so their agreement shows little. RPBE has no dispersion, and can leave a molecule unbound on those structures, which acts as a false barrier to its landing, so its kinetics means little for bulky precursors. r²SCAN+rVV10 would make this slab a magnet, so for states with a moment it ran without spin, and rev-vdW-DF2's change with spin was added. ", "network": "The steps were listed by rule: the loss of each ligand, the scissions of small fragments, chosen transfers of H and of ligands, and the ways to volatile products. A step outside that list may be faster. A metal complex or silane that any of our cycles doses is taken only in the pose in which it lands, even where a step makes it on the face. Some have a form that is lower by 0.2 to about 2 eV, so such a step can be far too slow. A larger ligand breaks down only by the one or two routes that a rough search with the learned potential PET-MAD found easiest, and takes H in one order. That choice matters: for one Ru precursor, adding other cycles' carbon fragments cut the growth 7 to 600 times, and the precursor's own deposition thousands of times.", "rates": "Harmonic transition-state theory, on the adsorbates' own modes less a saddle's lowest, with those under 50 cm⁻¹ raised to that, and ideal gases with their full entropy. There's no tunnelling, and equivalent paths count once. Diffusion and a molecule's landing in its adsorbed state are assumed to have no barrier. An atom joins or leaves a solid, with no barrier, as a bare adatom. On a flat face a lone one usually lies well above the solid, so the last ligand may leave more easily at a real step or island. A metal atom can also do so with one of the face's O, as at a kink, and in a further run with one halogen. Either can give etching, which may or may not be real. Where DFT's layers of a compound film's own elements, or of Al or Zn, gather into islands, atoms also pass straight between those and the solids, which can speed etching as well as growth, though a step's values are a lone adatom's. Other atoms first have to leave theirs.", "simulation": "Our own mean-field rate equations, with 15 sites a nm² and nothing fitted to measurements, ran from the clean face for up to 100 cycles. Residues can go on building up for thousands, so even a growth that isn't marked as still changing may later fall, or stop. By-products never return, one with a metal, Si or B but no C or H leaves no faster than its vapour pressure in that functional allows (where it isn't also a reactant, and the calculated solids and 100 Pa of O2 can make it up; RPBE's is often many powers of ten above the others', and can give false etching), and the face keeps its structure. In a cycle, residues stay on top and block the face, and a solid that their chemical potentials favour is only noted. The precursor was also run by itself, on the steps that all its cycles on this face share, and once more with its metal's carbides, nitrides, oxides and phosphides free to grow and one atomic layer of the film within reach. Any carbon of its own can also become graphite, with no barrier, in a third such run, and in no other. In those three its own O, and its N except on a nitride, are crowded as its other fragments are. No other solid has a surface of its own, so the model can miss the growth of an oxide that ends a real window. The cycles ended sooner only where they repeated exactly, or were very slow to integrate. Any others are marked as still changing if their deposit varied by over 5% plus 0.005 atoms a nm² in the last 30, unless they swing. A swing's mean can depend on the time steps. Si or B that nothing takes up stays adsorbed, so its dose limits itself by assumption. Bare foreign adatoms that are under 1e-20 a site name no solid, unless the face also holds islands of them, or bare carbon chains.", "crowding": "A fragment's binding weakens as in DFT's layers of it, or of one with the same two or more atoms other than H, and steeply beyond the densest, which a small cell can make too sharp for a large ligand. Any other, and NH3, is raised by the layer's spreading pressure times its van der Waals footprint, and if it's volatile by at most its binding. Any attraction in DFT's layers is left out, unless single atoms gather into islands. A gas with a calculated vapour pressure counts as volatile above 1e-4 Pa, a sharp switch that can itself start or stop the growth. Only this cycle's own layers lend their curves, so another cycle on this face may crowd the same fragment differently. A molecule that may lie on top of the layer takes almost no room, so one that evaporates slowly can pile up past a layer. A metal complex's saddle is raised as its reactants are, and any other by the mean of its two sides. There are no hydrogen bonds between unlike species, so NH3 and H2O are hindered too much. In 5678 of our rev-vdW-DF2 calculations of a fragment or a saddle in a layer of another, made after this rule was chosen, the mean rise was 0.52 eV, and 0.80 eV by this rule, whose mean error was 0.50 eV (77% of the rises' mean size). 40% of those layers were of O, CO, Cl or F, and 75% on pure metals. A full layer can jam, since a step's products need their whole size in it, which can give a false lack of growth. Growth can be very sensitive to those sizes: making one residue 7% smaller cut one cycle's a hundredfold, and giving fragments that differ only in H their own sizes, in place of one, moved some onsets by over 200 K, in several functionals alike. The model also assumes that H crowds only H, that bare metal atoms crowd only each other, that a co-reactant's own O, N, halogen, Si, B, Al or Zn species crowd only each other (but for O beside a halide or oxide precursor), and that all the rest crowd each other. In DFT's layers those groups do crowd each other. The assumption stands in for a real layer's defects and for reactions on top of it, so the groups' amounts can add up to more than a real face holds. One further run has a single group. Where a layer was calculated in two cells, and its lone fragment binds more strongly in the wider one than in the narrower, that gain is left out, as is any smaller repulsion."}, "checks_against_measurements": ["This model missed our pass mark against published processes (70% of each outcome right, and temperatures within 50 K, better than guessing their median and 75% in order). So did an earlier version, whose cases guided its changes. It ran at its own doses, on flat faces, and is fitted to no case, but wasn't built blind to any. Growth counted, self-limited or not, at any temperature that the paper tried, unless one foreign solid stayed favoured. The figures are rev-vdW-DF2's. Its new cases are too few for a pass. Of 6 processes that grew the metal, it grew it in 3, but all of those are just old cases with one more dose. In 6 that grew an oxide or a nitride, it grew no metal, but nothing else either. For 7 precursors, its temperatures of decomposition were a mean 219 K from the published ones (42% of the absolute temperature; +162 K with its sign), or 120 K (23%; +40 K) if their carbon can become graphite, against 85 K for guessing their median. Many of the published ones are only upper bounds, and one is disputed. On the old cases, which are no test of the changes, it grew the metal in 19 of the 24 that did (RPBE in 4, and rev-vdW-DF2 in 2 if every adsorbate crowds every other), and wrongly in 3 of the 11 that didn't. It was off by 78 K (16%; +58 K) in 18 lowest reported temperatures of growth, against 47 K for guessing, and by 267 K (50%; +255 K) in 8 of decomposition, or 126 K (24%; +37 K) with graphite, against 86 K. Temperatures outside 50 to 650 °C count as those ends, and without graphite 9 of the 15 precursors didn't decompose below 650 °C. Most of the processes that grew the metal burn the ligands of Ru, Rh or Ir, and none confirms the model's growth from a chloride, or of a silicide or an aluminide.", "Against the tabulated enthalpies of 26 whole reactions of 12 precursors (halides, carbonyls and RuO₄), for each molecule of precursor, the mean absolute error was 1.57 eV (47% of the mean size) in rev-vdW-DF2, 1.59 (47%) in r²SCAN+rVV10, 1.94 (57%) in optB88-vdW and 1.76 (52%) in RPBE. Every one was too far uphill in every method, so the methods' spread doesn't show this error. VASP repeated three of them in all but RPBE, and was a further 0.05 to 0.36 eV uphill (2% to 13% of the error). In rev-vdW-DF2, 93 differences between them of over 0.3 eV (5.1 on average) were 15% off, and 95% had the right sign. So rev-vdW-DF2 missed our pass mark (0.5 eV and 15%). For 3 that burn two precursors' ligands, the mean absolute error was 5.53 eV (8.9% of the mean size) in rev-vdW-DF2, 4.46 (7.1%) in r²SCAN+rVV10, 5.67 (9.1%) in optB88-vdW and 4.88 (7.8%) in RPBE. So rev-vdW-DF2 missed our pass mark (the same).", "Against 15 barriers of small molecules on Ru, Rh, Ir and NiAl, derived from measurements (three are those of functionals that match molecular beams, one of them RPBE), the mean absolute error was 0.41 eV (46% of the mean size) in rev-vdW-DF2, 0.50 (55%) in r²SCAN+rVV10, 0.35 (39%) in optB88-vdW and 0.16 (18%) in RPBE. On average rev-vdW-DF2 put the 7 from the gas 0.56 eV (77%) too low, the 5 splittings on the surface 0.29 eV (31%) too low and the 3 recombinations 0.28 eV (22%) too high. In rev-vdW-DF2, 29 differences between them of over 0.2 eV (0.87 on average) were 58% off, and 86% had the right sign. So rev-vdW-DF2 missed our pass mark (0.2 eV and 25%, with differences under 50% off and 85% right in sign). RPBE met it. Trends between faces are barely tested. No measured case had a halogen, a precursor or a large ligand, or was on Mo or a silicide.", "Against 9 binding energies of H, O and small molecules on Ru, Rh and Ir, derived from measurements, the mean absolute error was 0.33 eV (29% of the mean size) in rev-vdW-DF2, 0.49 (43%) in r²SCAN+rVV10, 0.33 (29%) in optB88-vdW and 0.29 (25%) in RPBE. In rev-vdW-DF2, all of them were too strong. RPBE's error is mostly that of NH₃ and two alkanes, which it binds too weakly or not at all. In rev-vdW-DF2, 7 differences between them of over 0.2 eV (0.61 on average) were 25% off, and 100% had the right sign. So rev-vdW-DF2 missed our pass mark (0.2 eV and 25%, with differences under 50% off and 85% right in sign). Trends between faces are barely tested. No measured case had a halogen, a precursor or a large ligand, or was on Mo or a compound."], "this_network": {"fragments": 65, "steps": {"with a saddle": 89, "with no saddle on their lowest proposed path": 2, "with an estimated top": 2, "dropped, since a fragment of theirs falls apart by itself": 1}, "layers": 14}, "how_steps_are_given": "Each functional's list is the reaction energy and the barrier (electronic, in eV), and log10 of the rate constant per second at 200, 300 and 400 °C. All are for the bare face, and count from reactants that lie apart, so crowding changes them. A rate is the constant times each reactant's coverage, and a landing's is for one site at its dose's pressure. The bonds and the prefactor are rev-vdW-DF2's, and the prefactor goes with the electronic barrier at 300 °C. The lists of fastest steps rank only scissions, chosen transfers and desorption, and not additions or most other reverse steps, which may be faster.", "cycle": {"simulation": "rev-vdW-DF2's at 400 °C", "outcome": "no growth of Rh, with solid Si favoured", "route": "A closed route for one unit of film, which doesn't run at any useful rate. It's pieced together from the commonest steps in any of that simulation's cycles, with a preference for taking up a co-reactant and for ordinary by-products.", "net": {"reaction": "Rh(acac)3(g) + 3/2 SiH4(g) → Rh(s) + 3/2 SiH3OC(CH3)(CHC(CH3)(O))(g) + 3/2 Hacac(g)", "electronic energy, and free energy at 200, 300 and 400 °C with each gas at 1 bar, in eV": {"rev-vdW-DF2": [-1.05, -1.72, -1.87, -2.02], "r²SCAN+rVV10": [-0.86, -1.53, -1.68, -1.83], "optB88-vdW": [-0.8, -1.46, -1.62, -1.77], "RPBE": [-1.17, -1.84, -1.99, -2.14]}, "agreement": "The functionals agree on the sign at 300 °C, where they differ by up to 0.37 eV, or 21% of its mean size.", "by_other_methods": {"about": "Enthalpy at 298 K, partly from measurement. The gases and the solid's free atoms are in each method, in Gaussians, with rev-vdW-DF2's vibrations. The atoms condense by their elements' measured enthalpies of sublimation (CRC Handbook, 2000), and a compound forms from its elements in rev-vdW-DF2. It has no spin–orbit coupling, whose lowering of a heavy atom would put deposition further downhill. No rate or simulation uses it. Against the tabulated enthalpies of 12 reductions of gaseous halides and oxides by H₂, the mean absolute error was 0.46 eV (20% of the mean size) in ωB97M-V, 0.55 (23%) in ωB97M(2) and 0.35 (15%) in CCSD(T). So ωB97M-V missed our pass mark (0.5 eV and 15%). On the 26 reactions by which the slabs' methods were checked, the mean absolute error was 0.72 eV (21% of the mean size) in ωB97M-V, 0.85 (25%) in ωB97M(2) and 0.32 (9.4%) in CCSD(T). On the 3 that burn ligands, the mean absolute error was 1.68 eV (2.7% of the mean size) in ωB97M-V, 1.68 (2.7%) in ωB97M(2) and 0.32 (2.1%) in CCSD(T) (on the 1 that gave a value). No scored case had Rh or Ir.", "enthalpy_at_25_°C_eV": {"ωB97M-V": -1.62, "ωB97M(2)": -1.03}}}, "doses": [{"dose": "Rh(acac)3", "sum": "Rh(acac)3(g) + 6 CHC* + 3/2 Si* → Rh(s) + 3/2 SiH3OC(CH3)(CHC(CH3)(O))(g) + 3/2 Hacac(g) + 6 C2*", "steps": [{"step": "Rh(acac)3(g) → Rh(acac)3*", "rev-vdW-DF2": [-2.83, 0.0, 3.6, 3.6, 3.5], "r²SCAN+rVV10": [-3.49, 0.0, 3.6, 3.6, 3.5], "optB88-vdW": [-2.98, 0.0, 3.6, 3.6, 3.5], "RPBE": [0.02, 0.02, -4.7, -4.6, -4.5]}, {"step": "Rh(acac)3* → Rh(CH3C(O)CHC(CH2)O)(acac)2* + H*", "rev-vdW-DF2": [-1.73, 0.41, 9.2, 9.6, 9.9], "r²SCAN+rVV10": [-2.12, 0.23, 11.2, 11.3, 11.3], "optB88-vdW": [-1.65, 0.62, 7.0, 7.8, 8.3], "RPBE": [-0.1, 1.32, -0.4, 1.7, 3.2], "bonds_at_the_saddle": "C–H 1.44 Å", "log10_prefactor": 13.2}, {"step": "Rh(CH3C(O)CHC(CH2)O)(acac)2* → Rh(acac)2* + CH3C(O)CHC(CH2)O*", "rev-vdW-DF2": [-0.88, 0.84, 6.5, 8.0, 9.0], "r²SCAN+rVV10": [-0.84, 1.09, 3.7, 5.7, 7.1], "optB88-vdW": [-0.67, 0.81, 6.7, 8.2, 9.2], "RPBE": [-1.24, 0.36, 11.6, 12.2, 12.6], "bonds_at_the_saddle": "Rh–O 2.71 Å", "log10_prefactor": 15.3}, {"step": "Rh(acac)2* → Rh(acac)* + acac*", "rev-vdW-DF2": [-0.3, 0.53, 7.8, 8.8, 9.5], "r²SCAN+rVV10": [-0.34, 0.5, 8.2, 9.1, 9.8], "optB88-vdW": [-0.27, 0.45, 8.8, 9.6, 10.2], "RPBE": [-0.4, 0.63, 6.8, 8.0, 8.8], "bonds_at_the_saddle": "Rh–O 3.05 Å", "log10_prefactor": 13.5}, {"step": "CHC* → C2* + H*", "times": "6", "rev-vdW-DF2": [0.39, 1.05, 3.4, 5.1, 6.4], "r²SCAN+rVV10": [0.32, 1.05, 3.4, 5.2, 6.4], "optB88-vdW": [0.44, 1.11, 2.7, 4.6, 5.9], "RPBE": [0.48, 1.13, 2.5, 4.5, 5.8], "bonds_at_the_saddle": "C–H 1.56 Å", "log10_prefactor": 14.4}, {"step": "Rh(acac)* + H* → Rh* + Hacac*", "note": "Its top is the highest of several saddles.", "rev-vdW-DF2": [0.27, 1.02, 2.9, 4.7, 6.0], "r²SCAN+rVV10": [0.37, 1.16, 1.5, 3.6, 5.0], "optB88-vdW": [0.28, 1.07, 2.5, 4.4, 5.7], "RPBE": [0.16, 1.08, 2.3, 4.2, 5.5], "bonds_at_the_saddle": "Rh–O 2.01 Å, O–H 1.53 Å", "log10_prefactor": 13.7}, {"step": "CH3C(O)CHC(CH2)O* + H* → acac*", "rev-vdW-DF2": [0.22, 0.78, 5.0, 6.4, 7.4], "r²SCAN+rVV10": [0.31, 0.83, 4.4, 5.9, 7.0], "optB88-vdW": [0.15, 0.82, 4.5, 6.0, 7.1], "RPBE": [-0.04, 0.78, 5.0, 6.4, 7.5], "bonds_at_the_saddle": "C–H 1.45 Å", "log10_prefactor": 13.3}, {"step": "acac* + H* → Hacac*", "times": "1/2", "rev-vdW-DF2": [0.25, 0.98, 2.7, 4.4, 5.7], "r²SCAN+rVV10": [0.34, 1.08, 1.6, 3.6, 4.9], "optB88-vdW": [0.28, 1.02, 2.3, 4.1, 5.4], "RPBE": [0.22, 1.14, 1.0, 3.1, 4.5], "bonds_at_the_saddle": "O–H 1.37 Å", "log10_prefactor": 13.1}, {"step": "Hacac* → Hacac(g)", "times": "3/2", "rev-vdW-DF2": [2.0, 2.0, -2.4, 1.2, 3.7], "r²SCAN+rVV10": [2.43, 2.43, -6.9, -2.5, 0.5], "optB88-vdW": [2.03, 2.03, -2.6, 1.1, 3.6], "RPBE": [0.49, 0.49, 13.0, 13.1, 13.1], "log10_prefactor": 18.9}, {"step": "Si* + H* → SiH*", "times": "3/2", "rev-vdW-DF2": [0.36, 0.37, 8.8, 9.6, 10.2], "r²SCAN+rVV10": [0.36, 0.38, 8.8, 9.6, 10.2], "optB88-vdW": [0.33, 0.37, 9.2, 9.9, 10.4], "RPBE": [0.31, 0.34, 9.4, 10.1, 10.6], "bonds_at_the_saddle": "Si–H 2.02 Å", "log10_prefactor": 12.9}, {"step": "acac* + SiH* → SiHOC(CH3)(CHC(CH3)(O))*", "times": "3/2", "rev-vdW-DF2": [0.43, 0.75, 5.1, 6.5, 7.5], "r²SCAN+rVV10": [0.4, 0.89, 3.6, 5.2, 6.4], "optB88-vdW": [0.45, 0.7, 5.6, 6.9, 7.8], "RPBE": [0.77, 0.84, 4.1, 5.7, 6.8], "bonds_at_the_saddle": "O–Si 2.19 Å", "log10_prefactor": 13.1}, {"step": "SiHOC(CH3)(CHC(CH3)(O))* + 2 H* → SiH3OC(CH3)(CHC(CH3)(O))*, with no saddle by assumption", "times": "3/2", "note": "Many starts of SiH3OC(CH3)(CHC(CH3)(O))* fell apart as they relaxed on the learned potential PET-MAD, so the simulation lets it split and rejoin with no saddle, beside any path that has one. DFT didn't test that.", "reaction_energy_eV": {"rev-vdW-DF2": 2.51, "r²SCAN+rVV10": 2.96, "optB88-vdW": 2.2, "RPBE": 1.97}}, {"step": "SiH3OC(CH3)(CHC(CH3)(O))* → SiH3OC(CH3)(CHC(CH3)(O))(g)", "times": "3/2", "rev-vdW-DF2": [2.39, 2.39, -6.4, -2.1, 1.0], "r²SCAN+rVV10": [2.83, 2.83, -11.1, -5.9, -2.3], "optB88-vdW": [2.43, 2.43, -6.8, -2.4, 0.7], "RPBE": [0.66, 0.66, 12.0, 13.1, 13.1], "log10_prefactor": 19.0}, {"step": "Rh* → Rh(s)", "reaction_energy_eV": {"rev-vdW-DF2": -0.4, "r²SCAN+rVV10": -0.39, "optB88-vdW": -0.38, "RPBE": -0.34}}]}, {"dose": "SiH4", "sum": "3/2 SiH4(g) + 6 C2* → 6 CHC* + 3/2 Si*", "steps": [{"step": "SiH4(g) → SiH* + 3 H*", "times": "3/2", "note": "No minimum was found for SiH4*, whose pieces stand for it.", "rev-vdW-DF2": [-4.35, 0.0, 5.2, 5.1, 5.1], "r²SCAN+rVV10": [-4.97, 0.0, 5.2, 5.1, 5.1], "optB88-vdW": [-4.04, 0.0, 5.2, 5.1, 5.1], "RPBE": [-3.47, 0.0, 5.2, 5.1, 5.1]}, {"step": "SiH* → Si* + H*", "times": "3/2", "rev-vdW-DF2": [-0.36, 0.01, 13.0, 13.1, 13.1], "r²SCAN+rVV10": [-0.36, 0.01, 13.0, 13.1, 13.1], "optB88-vdW": [-0.33, 0.04, 13.0, 13.1, 13.1], "RPBE": [-0.31, 0.03, 13.0, 13.1, 13.1], "bonds_at_the_saddle": "Si–H 2.02 Å", "log10_prefactor": 13.2}, {"step": "C2* + H* → CHC*", "times": "6", "rev-vdW-DF2": [-0.39, 0.66, 6.0, 7.2, 8.1], "r²SCAN+rVV10": [-0.32, 0.73, 5.3, 6.6, 7.6], "optB88-vdW": [-0.44, 0.67, 5.9, 7.2, 8.0], "RPBE": [-0.48, 0.65, 6.1, 7.3, 8.2], "bonds_at_the_saddle": "C–H 1.56 Å", "log10_prefactor": 13.1}]}]}, "competing_reactions": {"fastest_steps_of_each_reactant_and_ligand": {"Rh(acac)3*": [{"step": "Rh(acac)3* → Rh(CH3C(O)CHC(CH2)O)(acac)2* + H*", "values": "as above"}, {"step": "Rh(acac)3* → Rh(acac)2* + acac*", "note": "Its top is the highest of several saddles.", "rev-vdW-DF2": [-2.4, 1.03, 2.1, 3.8, 5.0], "r²SCAN+rVV10": [-2.65, 0.88, 3.7, 5.1, 6.2], "optB88-vdW": [-2.17, 1.08, 1.5, 3.4, 4.7], "RPBE": [-1.37, 2.02, -8.5, -5.0, -2.4], "log10_prefactor": 12.8}, {"step": "Rh(acac)3* + H* → Rh(acac)2* + Hacac*", "note": "Its top is the highest of several saddles.", "rev-vdW-DF2": [-2.14, -2.1, 0.5, 2.4], "r²SCAN+rVV10": [-2.31, 1.63, -3.2, -0.4, 1.6], "optB88-vdW": [-1.9, 1.59, -2.8, 0.0, 1.9], "RPBE": [-1.15, 2.12, -8.5, -4.8, -2.1], "log10_prefactor": 13.9}, {"step": "Rh(acac)3* → Rh(acac)3(g)", "rev-vdW-DF2": [2.83, 2.83, -9.1, -3.9, -0.2], "r²SCAN+rVV10": [3.49, 3.49, -16.1, -9.7, -5.2], "optB88-vdW": [2.98, 2.98, -10.8, -5.2, -1.4], "RPBE": [-0.02, 0.0, 13.0, 13.1, 13.1], "log10_prefactor": 21.0}], "acac*": [{"step": "acac* → CH3C(O)CHC(CH2)O* + H*", "rev-vdW-DF2": [-0.22, 0.56, 7.7, 8.5, 9.0], "r²SCAN+rVV10": [-0.31, 0.52, 8.1, 8.8, 9.3], "optB88-vdW": [-0.15, 0.68, 6.4, 7.4, 8.2], "RPBE": [0.04, 0.82, 4.9, 6.2, 7.1], "bonds_at_the_saddle": "C–H 1.45 Å", "log10_prefactor": 13.4}]}, "the_precursor_alone": {"about": "One dose and purge of the precursor on the clean face at 400 °C, in rev-vdW-DF2's simulation.", "gases_given_off_less_taken_up_per_nm2": {"H2(g)": 9.9, "CO(g)": 5.7, "Rh(acac)3(g)": -0.94}, "left_on_each_nm2": {"C*": 4.1, "C2*": 2.2}, "one_of_its_routes": "Rh(acac)3(g) → Rh(s) + 6 CO(g) + 21/2 H2(g) + 9 C*", "steps": [{"step": "Rh(acac)3(g) → Rh(acac)3*", "values": "as above"}, {"step": "Rh(acac)3* → Rh(CH3C(O)CHC(CH2)O)(acac)2* + H*", "values": "as above"}, {"step": "Rh(CH3C(O)CHC(CH2)O)(acac)2* → Rh(acac)2* + CH3C(O)CHC(CH2)O*", "values": "as above"}, {"step": "Rh(acac)2* → Rh(acac)* + acac*", "values": "as above"}, {"step": "Rh(acac)* → Rh(CH3C(O)CHC(CH2)O)* + H*", "rev-vdW-DF2": [-0.56, 0.42, 9.5, 10.0, 10.4], "r²SCAN+rVV10": [-0.66, 0.42, 9.6, 10.1, 10.5], "optB88-vdW": [-0.5, 0.51, 8.6, 9.3, 9.8], "RPBE": [-0.29, 0.55, 8.2, 9.0, 9.5], "bonds_at_the_saddle": "C–H 1.44 Å", "log10_prefactor": 13.8}, {"step": "Rh(CH3C(O)CHC(CH2)O)* → Rh* + CH3C(O)CHC(CH2)O*", "rev-vdW-DF2": [0.36, 1.07, 2.0, 4.0, 5.3], "r²SCAN+rVV10": [0.38, 1.02, 2.5, 4.3, 5.7], "optB88-vdW": [0.37, 1.06, 2.1, 4.0, 5.4], "RPBE": [0.27, 1.01, 2.6, 4.5, 5.8], "bonds_at_the_saddle": "Rh–O 3.00 Å", "log10_prefactor": 13.3}, {"step": "acac* → CH3C(O)CHC(CH2)O* + H*", "values": "as above"}, {"step": "CH3C(O)CHC(CH2)O* → CH2C(O)CHC(CH2)O* + H*", "times": "3", "rev-vdW-DF2": [-0.23, 0.53, 8.3, 9.0, 9.6], "r²SCAN+rVV10": [-0.37, 0.48, 8.8, 9.4, 9.9], "optB88-vdW": [-0.19, 0.59, 7.7, 8.5, 9.2], "RPBE": [0.18, 0.84, 5.0, 6.4, 7.3], "bonds_at_the_saddle": "C–H 1.42 Å", "log10_prefactor": 13.7}, {"step": "CH2C(O)CHC(CH2)O* → CH2C(O)CHC(CH)O* + H*", "times": "3", "rev-vdW-DF2": [-0.08, 0.58, 8.1, 9.0, 9.6], "r²SCAN+rVV10": [-0.18, 0.55, 8.4, 9.3, 9.8], "optB88-vdW": [0.03, 0.69, 6.9, 8.0, 8.8], "RPBE": [0.11, 0.78, 6.0, 7.3, 8.1], "bonds_at_the_saddle": "C–H 1.61 Å", "log10_prefactor": 14.1}, {"step": "CH2C(O)CHC(CH)O* → CH2C(O)CHC(C)O* + H*", "times": "3", "rev-vdW-DF2": [-0.25, 0.59, 8.3, 9.2, 9.8], "r²SCAN+rVV10": [-0.29, 0.62, 8.0, 9.0, 9.6], "optB88-vdW": [-0.18, 0.69, 7.2, 8.3, 9.1], "RPBE": [-0.32, 0.57, 8.6, 9.4, 10.0], "bonds_at_the_saddle": "C–H 1.46 Å", "log10_prefactor": 14.4}, {"step": "CH2C(O)CHC(C)O* → CHC(O)CHC(C)O* + H*", "times": "3", "rev-vdW-DF2": [0.17, 0.86, 5.3, 6.6, 7.6], "r²SCAN+rVV10": [0.09, 0.85, 5.4, 6.7, 7.7], "optB88-vdW": [0.29, 0.99, 4.0, 5.6, 6.7], "RPBE": [0.39, 1.09, 2.9, 4.7, 6.0], "bonds_at_the_saddle": "C–H 1.61 Å", "log10_prefactor": 14.2}, {"step": "CHC(O)CHC(C)O* → CC(O)CHC(C)O* + H*", "times": "3", "rev-vdW-DF2": [-0.59, 0.54, 9.0, 9.8, 10.4], "r²SCAN+rVV10": [-0.66, 0.52, 9.1, 9.9, 10.4], "optB88-vdW": [-0.49, 0.62, 8.1, 9.0, 9.7], "RPBE": [-0.63, 0.51, 9.3, 10.0, 10.6], "bonds_at_the_saddle": "C–H 1.53 Å", "log10_prefactor": 14.5}, {"step": "CC(O)CHC(C)O* → CHC(C)O* + CCO*", "times": "3", "rev-vdW-DF2": [0.15, 1.38, 0.2, 2.7, 4.5], "r²SCAN+rVV10": [0.2, 1.6, -2.2, 0.8, 2.8], "optB88-vdW": [0.11, 1.29, 1.1, 3.5, 5.1], "RPBE": [-0.28, 1.0, 4.3, 6.1, 7.3], "bonds_at_the_saddle": "C–C 1.95 Å", "log10_prefactor": 14.8}, {"step": "CHC(C)O* → CCO* + CH*", "times": "3", "rev-vdW-DF2": [-0.44, 0.91, 4.3, 5.9, 7.1], "r²SCAN+rVV10": [-0.55, 0.96, 3.8, 5.5, 6.7], "optB88-vdW": [-0.31, 1.03, 3.0, 4.9, 6.2], "RPBE": [-0.28, 1.11, 2.2, 4.2, 5.6], "bonds_at_the_saddle": "C–C 1.88 Å", "log10_prefactor": 13.9}, {"step": "CCO* → CO* + C*", "times": "6", "rev-vdW-DF2": [-0.96, 0.45, 8.7, 9.5, 10.1], "r²SCAN+rVV10": [-1.08, 0.47, 8.5, 9.4, 10.0], "optB88-vdW": [-0.93, 0.45, 8.7, 9.5, 10.1], "RPBE": [-1.0, 0.44, 8.8, 9.6, 10.2], "bonds_at_the_saddle": "C–C 1.90 Å", "log10_prefactor": 13.5}, {"step": "CO* → CO(g)", "times": "6", "rev-vdW-DF2": [2.17, 2.17, -6.7, -2.8, -0.1], "r²SCAN+rVV10": [2.37, 2.37, -8.8, -4.5, -1.6], "optB88-vdW": [2.11, 2.11, -6.1, -2.3, 0.3], "RPBE": [1.76, 1.76, -2.3, 0.9, 3.0], "log10_prefactor": 16.3}, {"step": "CH* → C* + H*", "times": "3", "rev-vdW-DF2": [-0.16, 0.72, 6.8, 7.9, 8.7], "r²SCAN+rVV10": [-0.24, 0.72, 6.8, 7.9, 8.7], "optB88-vdW": [-0.09, 0.81, 5.8, 7.1, 8.0], "RPBE": [-0.11, 0.77, 6.2, 7.5, 8.3], "bonds_at_the_saddle": "C–H 1.37 Å", "log10_prefactor": 14.2}, {"step": "2 H* → H2*, with no saddle by assumption", "times": "21/2", "note": "Many starts of H2* fell apart as they relaxed on the learned potential PET-MAD, so the simulation lets it split and rejoin with no saddle, beside any path that has one. DFT didn't test that.", "reaction_energy_eV": {"rev-vdW-DF2": 0.54, "r²SCAN+rVV10": 0.6, "optB88-vdW": 0.52, "RPBE": 0.48}}, {"step": "H2* → H2(g)", "times": "21/2", "rev-vdW-DF2": [0.59, 0.59, 8.3, 9.3, 10.0], "r²SCAN+rVV10": [0.75, 0.75, 6.5, 7.8, 8.7], "optB88-vdW": [0.52, 0.52, 9.0, 9.8, 10.4], "RPBE": [0.38, 0.38, 10.5, 11.1, 11.5], "log10_prefactor": 14.4}, {"step": "Rh* → Rh(s)", "values": "as above"}]}, "by_thermodynamics": {"about": "Each reactant's most favourable overall reaction by itself or with the film, whatever its rate, among the calculated solids and this network's gases, by rev-vdW-DF2's free energy at 300 °C.", "Rh(acac)3": {"reaction": "Rh(acac)3(g) → Rh(s) + 27/4 C(s) + 3 CO2(g) + 21/4 CH4(g)", "electronic energy, and free energy at 200, 300 and 400 °C with each gas at 1 bar, in eV": {"rev-vdW-DF2": [-4.12, -9.22, -10.18, -11.11], "r²SCAN+rVV10": [-3.84, -8.94, -9.89, -10.83], "optB88-vdW": [-4.01, -9.11, -10.07, -11.0], "RPBE": [-4.95, -10.05, -11.01, -11.94]}, "agreement": "The functionals agree on the sign at 300 °C, where they differ by up to 1.12 eV, or 11% of its mean size."}, "SiH4": {"reaction": "2 Rh(s) + SiH4(g) → Rh2Si(s) + 2 H2(g)", "electronic energy, and free energy at 200, 300 and 400 °C with each gas at 1 bar, in eV": {"rev-vdW-DF2": [-2.31, -2.84, -2.94, -3.04], "r²SCAN+rVV10": [-2.44, -2.97, -3.07, -3.17], "optB88-vdW": [-2.1, -2.63, -2.73, -2.83], "RPBE": [-2.12, -2.65, -2.75, -2.85]}, "agreement": "The functionals agree on the sign at 300 °C, where they differ by up to 0.34 eV, or 12% of its mean size."}}, "decomposition_in_the_gas": {"method": "Single points in Gaussian bases in our DFT code, on PBE0-D3(BJ) structures, for the single steps that a search with the learned potential OrbMol-v2 found likeliest. Saddles have transition-state theory's rates, and bonds that break without one a ceiling, from rejoining at every collision. The rates are for 10 Pa of the vapour in 100 Pa of N2, and are forward ones alone, so less is lost where the products rejoin. Surfaces, chains and routes of several steps aren't counted, and can be far faster. Against 5 measured rates of silanes' and aluminium alkyls' eliminations at high pressure, the rates were off by a mean factor of 18.1 in ωB97M-V, 19.8 in PBE0-D3(BJ) and 86.0 in r²SCAN-D4. As free-energy barriers, in ωB97M-V, 8 differences between them of over 0.2 eV (0.68 on average) were 29% off, and 100% had the right sign. So ωB97M-V missed our pass mark (tenfold, with differences under 50% off and 85% right in sign). No transition metal's rate was checked, nor the slowing at low pressure. These rates aren't in the simulation.", "Rh(acac)3": {"fastest_at_400_°C": "Rh(acac)3 → Rh(acac)2 + acac", "log10 of a ceiling on the calculated channels' forward rate per second at 200, 300 and 400 °C": {"ωB97M-V": [-8.3, -3.0, 0.8], "PBE0-D3(BJ)": [-8.3, -2.9, 0.8], "r²SCAN-D4": [-11.1, -5.8, -1.7], "ωB97M(2)": [-11.8, -5.9, -1.7]}}, "SiH4": {"fastest_at_400_°C": "SiH4 → SiH2 + H2", "doubts": ["This molecule is one of the check's. At 837 °C and high pressure, ωB97M-V's rate for single molecules is 7.4 times too slow."], "log10 of the calculated channels' forward rate per second at 200, 300 and 400 °C": {"ωB97M-V": [-13.9, -9.4, -6.3], "PBE0-D3(BJ)": [-14.8, -10.2, -6.9], "r²SCAN-D4": [-15.2, -10.5, -7.2], "ωB97M(2)": [-14.9, -10.2, -7.0], "CCSD(T)": [-14.4, -9.8, -6.7]}}}}, "simulated_growth": {"about": "Simulated every 25 °C. Growth is the metal's atoms a nm² in the last cycle, and counts from 0.15. It's unlimited, as in chemical vapour deposition, if it's over 30 or if a dose of the precursor by itself still deposits over a quarter as much after 200 to 1,900 s of it, on the shared steps, which lack any traps or routes that this cycle's add. That deposit may then still be changing, by tenfold or more. What one reactant deposits otherwise is named at about that share, and etching is a net loss of the metal. Such rates assume an endless supply of gas. Self-limited growth needn't be saturated, since the cycle may clear the residues that stop a reactant by itself. A window is where growth is self-limited, the metal's share of the deposit is within 9 at.% of the film's, the precursor doesn't go on depositing with its residues, and no foreign solid is named. One is named only if it's favoured at the end of every dose (in unlimited growth, of the precursor's), among the elements and the incomplete set of compounds, nearly all binary, that were calculated. The face also has to hold over one atom a nm² of each of its foreign elements, even if only in whole ligands, so a solid may be favoured within a window too. Of several, the one that gains most for each of its atoms is named, though another may be more stable. All four functionals put every checked deposition from a halide, a carbonyl or RuO4 too far uphill, by about half of its enthalpy's mean size, so a lack of growth, or etching, may be false even where they agree.", "doubt": "In the model all sites are alike, and each fragment and top has the best place that was found, so on this face every site can act as the step's edge, and the terraces have no paths of their own. The precursor's carbon has no sink in the model's main runs, so any that stays shuts the face, and limits the growth by assumption. A lack of deposition by the precursor alone, or a window's upper end, is therefore no sign that it's stable. In the other limit, if its carbon can also become graphite with no barrier, which may be too easy, the precursor alone first goes on depositing at 200 °C in rev-vdW-DF2. Only bare C atoms and chains become graphite, so any other fragments can jam the face, and delay that by over 100 K. Near or below the simulated amounts of C* and Si*, DFT's layers rebuild the face or react, so their saturation is unsure, and a real face may go on reacting.", "rev-vdW-DF2": {"outcomes": {"50 to 650 °C": "no growth of Rh, with solid Si favoured"}, "°C": [100, 150, 200, 250, 300, 350, 400], "Rh in a cycle": [0, 0, 0, 0, 0, 0, 0], "Rh from the precursor alone, with no sink for its carbon": [0, 0, 0, 0, 0, 0, 0], "Rh from the precursor alone, if its residues can form solids, and its carbon graphite, with no barrier": [0, 0.0054, 0.21, 2.3, 20, 140, 690], "C left in broken ligands by its first dose": [12, 12, 9.3, 9.0, 9.2, 8.9, 8.5], "at_400_°C_where_the_cycles_give_no_growth": {"left_on_each_nm2": {"Si*": 24, "C*": 4.3, "C2*": 2.3}, "most_limiting_step": "The face is still slowly filling with C, of which the doses remove less than they bring."}}, "r²SCAN+rVV10": {"outcomes": {"50 to 650 °C": "no growth of Rh, with solid Si favoured"}, "°C": [100, 150, 200, 250, 300, 350, 400], "Rh in a cycle": [0, 0, 0, 0, 0, 0, 0], "Rh from the precursor alone, with no sink for its carbon": [0, 0, 0, 0, 0, 0, 0], "Rh from the precursor alone, if its residues can form solids, and its carbon graphite, with no barrier": [0, 0, 0.02, 0.38, 6.3, 69, 460], "C left in broken ligands by its first dose": [13, 13, 11, 9.3, 9.4, 9.5, 9.5], "at_400_°C_where_the_cycles_give_no_growth": {"left_on_each_nm2": {"Si*": 24, "C*": 6.2, "C2*": 1.9}, "most_limiting_step": "The face is still slowly filling with C, of which the doses remove less than they bring."}}, "optB88-vdW": {"outcomes": {"50 to 650 °C": "no growth of Rh, with solid Si favoured"}, "°C": [100, 150, 200, 250, 300, 350, 400], "Rh in a cycle": [0, 0, 0, 0, 0, 0, 0], "Rh from the precursor alone, with no sink for its carbon": [0, 0, 0, 0, 0, 0, 0], "Rh from the precursor alone, if its residues can form solids, and its carbon graphite, with no barrier": [0, 0.016, 0.3, 3.2, 31, 210, 1100], "C left in broken ligands by its first dose": [13, 12, 9.1, 9.0, 9.1, 8.8, 8.3], "at_400_°C_where_the_cycles_give_no_growth": {"left_on_each_nm2": {"Si*": 24, "C*": 3.9, "C2*": 2.3}, "most_limiting_step": "The face is still slowly filling with C, of which the doses remove less than they bring."}}, "RPBE": {"outcomes": {"50 to 75 °C": "no growth of Rh, with solid RhSi favoured", "100 to 250 °C": "no growth of Rh, with solid Rh3Si4 favoured", "275 to 650 °C": "no growth of Rh, with solid Si favoured"}, "°C": [100, 150, 200, 250, 300, 350, 400], "Rh in a cycle": [0, 0, 0, 0, 0, 0, 0], "Rh from the precursor alone, with no sink for its carbon": [0, 0, 0, 0, 0, 0, 0], "Rh from the precursor alone, if its residues can form solids, and its carbon graphite, with no barrier": [0, 0, 0, 0, 0, 0, 0], "C left in broken ligands by its first dose": [0, 0, 0, 0, 0, 0, 0], "at_400_°C_where_the_cycles_give_no_growth": {"left_on_each_nm2": {"Si*": 24, "Rh*": 0.079}}}, "rev-vdW-DF2, if every adsorbate crowds every other": {"50 to 150 °C": "no growth of Rh, with solid C favoured", "175 to 650 °C": "no growth of Rh, with solid RhSi favoured"}}, "one_simulated_cycle": {"about": "Cycle 100 of rev-vdW-DF2's simulation at 400 °C, on each nm². Only the largest amounts are given.", "doses": [{"dose": "Rh(acac)3", "gases_given_off_less_taken_up": {}, "left_after_its_purge": {"Si*": 24, "C*": 4.3, "C2*": 2.3}}, {"dose": "SiH4", "gases_given_off_less_taken_up": {}, "left_after_its_purge": {"Si*": 24, "C*": 4.3, "C2*": 2.3}}]}, "simulated_window_up_to_400_°C": {"rev-vdW-DF2": "none", "r²SCAN+rVV10": "none", "optB88-vdW": "none", "RPBE": "none", "agreement": "No functional has one.", "rev-vdW-DF2, if every adsorbate crowds every other": "none"}}